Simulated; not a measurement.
{"formula": "Ni12CuGa3", "space_group": "P4/mmm", "property": "orbital make-up of the electronic states", "method": {"name": "r²SCAN, with Löwdin's projections of the states", "program": "our DFT code", "known_error": "In our tests on 61 crystals, our DFT code and VASP agreed within 0.05 eV on a centre and 1 point on a share nine times in ten, but another choice of orbitals often changes a share by 10 to 60% of itself, and typically moves a centre by 0.1 eV, or by 0.3 for an early metal's d and 0.7 for a metal's p."}, "notes": ["Our DFT code projects the states on free atoms' orbitals, made orthogonal by Löwdin's method, and our own script averages over energy, so counts and shares are approximate.", "A shell's centre is the mean energy of the middle 80% of its filled states, over all its element's atoms, and its marks are the means around their 10% and 90% points. Its count includes its share of the bonds, so a formally empty shell has one too.", "Energies are from the Fermi level, and states are counted down to −12 eV, or −17 for Ga 4s and Ga 4p. A shell may have gaps between its marks, so its centre is a mean and needn't be a level. Weight in a distant band can pull a mark far out, and the centre too.", "Densities of states are of both spins, and are converged to about 5%, except beside narrow peaks and in dips. Those at the Fermi level are averaged over about 0.1 eV, so beside a steep edge they take in its tail.", "The rest of the states lies in shells that aren't named, such as most elements' outer s, or in no orbital, as between the atoms. Most metals' empty p shells aren't projected on, so their neighbours' counts and shares take in part of that weight.", "The remaining notes are on the crystal's structure and ground state.", "r²SCAN can give a metal moments that are too large, or that the real one lacks, and can choose the wrong order."], "structure": {"cell": {"a": 3.531, "c": 14.101}, "sites": [["Ni", "1a", 0, 0, 0], ["Ni", "1b", 0, 0, 0.5], ["Ni", "2g", 0, 0, 0.2486], ["Ni", "4i", 0, 0.5, 0.1229], ["Ni", "4i", 0, 0.5, 0.3739], ["Cu", "1c", 0.5, 0.5, 0], ["Ga", "1d", 0.5, 0.5, 0.5], ["Ga", "2h", 0.5, 0.5, 0.248]], "relaxed_in": "r²SCAN", "starting_structure": "a calculated one from the Alexandria database"}, "values": {"filled_shells": {"Ni 3d": {"electrons_per_atom": 8.8, "centre_eV": -1.99, "lower_mark_eV": -3.9, "upper_mark_eV": -0.7}, "Cu 3d": {"electrons_per_atom": 9.7, "centre_eV": -3.1, "lower_mark_eV": -4.4, "upper_mark_eV": -1.2}, "Ga 4s": {"electrons_per_atom": 1.3, "centre_eV": -7.58, "lower_mark_eV": -9.9, "upper_mark_eV": -2.6}, "Ga 4p": {"electrons_per_atom": 2.5, "centre_eV": -4.38, "lower_mark_eV": -7.5, "upper_mark_eV": -1.8}}, "states_at_the_fermi_level_per_eV_per_atom": 0.64, "mean_states_per_eV_per_atom_in_ranges_from_the_fermi_level": {"−1.5 to 0 eV": 1.95, "−0.3 to 0 eV": 0.65, "0 to 0.3 eV": 0.74, "0 to 1.5 eV": 0.46}, "shares_at_the_fermi_level_percent": {"Ni 3d": 78, "Ga 4p": 4, "Cu 3d": 4, "Ga 4s": 3, "the rest": 11}, "states_at_the_fermi_level_per_eV_per_atom_of_its_element": {"Ni 3d": 0.66, "Cu 3d": 0.36, "Ga 4s": 0.11, "Ga 4p": 0.15}}, "ground_state": {"method": "r²SCAN", "program": "our DFT code", "energy_above_hull_meV_per_atom": 20, "magnetic_order": "ferromagnetic"}, "notes_on_the_results": {"notes": ["Within 1.5 eV of the Fermi level the density of states, per eV and atom and averaged over about 0.1 eV, is highest (2.80) at −1.15 eV. It stays above half of that from −2.98 to −0.48 eV, which reaches beyond those 1.5 eV. Within 1.5 eV of the Fermi level it is lowest (0.28) at +0.90 eV."]}, "run_times": {"this_property": ["Our DFT code, r²SCAN single point with density of states (16 atoms, 300 k-points, 1,805-point k-mesh for the density of states, spin-polarised): 78 s on 16 vCPUs (AMD EPYC)."]}}